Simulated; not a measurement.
{"formula": "LaScSb", "space_group": "I4/mmm", "property": "dilute substitutional solute", "of": {"solute": "Mn"}, "method": {"name": "r²SCAN+rVV10 supercell, relaxed in a fixed cell and corrected for its strain", "program": "dft", "known_error": "In pure non-magnetic metals, plain r²SCAN missed 22 measured heats of solution by 0.13 eV on average and up to 0.5, 32 changes of volume by 0.6 Å³ and up to 3.8, with transition metals' the worst, and 18 bindings with a vacancy by 0.07 eV and up to 0.2, and all three heats at saturation were 0.3 to 0.7 eV too high; no compound was checked; no magnet was checked in this functional."}, "notes": ["One atom of Mn took the place of one of Sb or Sc or La in a ferromagnetic supercell of 54 atoms that repeats every 12.8 Å, and the atoms were relaxed in the fixed cell. Each of three unlike sites was calculated.", "The values leave out spin–orbit coupling.", "The remaining notes are on the crystal's structure and ground state.", "r²SCAN+rVV10 can give a metal moments that are too large, or that the real one lacks, and can choose the wrong order."], "caution": "The crystal's structure or ground state is in some doubt; see the notes after the results.", "values": {"replaces": "Sb", "heat_of_solution_from_its_element_eV": 0.5, "chemical_potential_of_the_replaced_atom_for_that_heat_from_its_element_eV": -3.01, "heat_of_solution_at_saturation_eV": 0.7, "change_of_volume_Å3_per_solute_atom": -1.8, "solute_moment_μB": -4.0}, "structure": {"cell": {"a": 4.483, "c": 17.101}, "sites": [["La", "4e", 0, 0, 0.1767], ["Sc", "4c", 0, 0.5, 0], ["Sb", "4e", 0, 0, 0.3778]], "relaxed_in": "r²SCAN+rVV10", "starting_structure": "a calculated one from the Materials Project"}, "ground_state": {"method": "r²SCAN+rVV10", "program": "dft", "energy_above_hull_meV_per_atom": 0, "magnetic_order": "ferromagnetic"}, "notes_on_the_results": {"notes": ["Its heat of solution on Sb is 0.50 eV, counted from antiferromagnetic δ-Mn (space group Im-3m, lower in r²SCAN+rVV10 than its usual form). That is for the growth of the host that favours the solute most, with a chemical potential, counted from the element at 0 K, of −3.01 eV for Sb, in equilibrium with elemental Sc and solid La₂Sb from the Materials Project. The heat would be 0.74 eV on Sc and 1.97 eV on La, in the growth that favours each. So those differences needn't be site preferences. The Mn prefers the site of Sb to that of Sc by 0.34 eV where the host is grown poorest in Sb, the site of Sb to that of Sc by 0.03 eV where it is poorest in Sc, and the site of Sc to that of Sb by 0.22 eV where it is poorest in La. At saturation the heat on Sb is 0.70 eV, with chemical potentials, counted from the elements at 0 K, of −0.21 eV for Mn and −3.01 eV for Sb, in equilibrium with elemental Sc, solid La₂Sb from the Materials Project and solid ScMn₂ (structure by analogy). That heat depends on how stable solid ScMn₂ really is, for which only a predicted structure was used. The higher the heat at saturation, the less dissolves.", "With the Mn on Sb, relaxing moves the nearest atoms: 4 Sc by 0.12 Å inwards; 5 La by 0.06 Å inwards on average. The Mn ends 0.05 Å off the site, and as nearest neighbours has 4 Sc at 2.92 Å and 5 La at 3.25 to 3.45 Å. By the cell's stress and the host's bulk modulus, each atom of Mn would shrink the crystal by 1.8 Å³, or 6% of a mean atom's volume. The Mn has a moment of 4.03 μB, against the host's. It changes the crystal's net moment by −6.24 μB.", "On Sc the Mn would change the volume by −6.5 Å³, has a moment of 4.38 μB against the host's, and has 4 Sc at 3.09 Å and 4 Sb at 3.09 Å. On La it would change the volume by −8.5 Å³, ends 0.93 Å off the site, has a moment of 4.33 μB against the host's, and has 4 Sc at 3.02 Å and 4 Sb at 3.14 Å.", "No site between the atoms was calculated. Each cell was relaxed again after the Mn had been pushed 0.3 Å off its place, so that no symmetry could hold it. That gained no more than 0.02 eV. A lower form may still have been missed. Zero-point motion and the entropy of vibrations are left out.", "The remaining notes are on the crystal's structure and ground state.", "Learned potentials relaxed some other structures of this formula and put them higher, and DFT didn't calculate them, so one may still be lower.", "Spin–orbit coupling takes the ground state's density of states at the Fermi level from 0.70 to 1.00 per eV per atom. So large a change may come from a sharp peak, and is then unreliable."]}, "run_times": {"this_property": ["Choice of a supercell: 3 s on 16 vCPUs (AMD EPYC).", "r²SCAN+rVV10 single point, 12 runs (spin-polarised): from 13 s (6 atoms, 1,125 k-points) to 9.0 min (54 atoms, 5×5×5 k-mesh) on 16 vCPUs (AMD EPYC), summing to 34 min.", "r²SCAN+rVV10 relaxation in a fixed cell, 9 runs (54 atoms, 16 k-points, spin-polarised): from 82 s (4 steps) to 8.6 min (6 steps) on 16 vCPUs (AMD EPYC), summing to 31 min.", "Together these used 17 vCPU-hours.", "Its runs, timed or not, include those on the perfect crystal, but not any shared ones behind its elements' energies and its competing phases."]}}